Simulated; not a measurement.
{"formula": "ThNBr", "space_group": "P4/nmm", "property": "effective masses", "method": {"name": "r²SCAN+rVV10 without spin–orbit coupling or phonons, as the bare bands' conductivity masses, averaged over each edge's carriers at 300 K", "program": "The DFT code and BoltzTraP2 26.3.1", "known_error": "We have no test on the bands of thorium, whose masses depend strongly on the functional."}, "notes": ["A carrier's mass is the harmonic mean over directions.", "The distance to the next band is the least at one k-point, among the states within 0.1 eV of the edge.", "Values are capped at 50 mₑ. A heavier mass is only rough, and the interpolation's noise can make it far too light.", "In reality an actinide's 5f bands are much changed by spin–orbit coupling and by correlation, which are left out, so the figures for any edge that is made of them are only a rough guide.", "Coordinates of k are in the reciprocal axes of the conventional cell.", "The remaining notes are on the crystal's structure and ground state.", "The gap in r²SCAN+rVV10 is typically 20 to 30% too narrow, by our tests."], "caution": "The crystal's structure or ground state is in some doubt; see the notes after the results.", "values": {"electron_mass_mₑ": 0.69, "electron_masses_by_direction_mₑ": {"in the ab plane": 0.57, "along c": 1.2}, "electron_density_of_states_mass_mₑ": 0.72, "effective_density_of_conduction_states_at_300_K_per_cm3": 1.5e+19, "conduction_bottom_at": "Γ", "distance_to_the_next_conduction_band_eV": 0.89, "hole_mass_mₑ": 1.2, "hole_masses_by_direction_mₑ": {"in the ab plane": 0.78, "along c": "over 50"}, "hole_density_of_states_mass_mₑ": 6.0, "effective_density_of_valence_states_at_300_K_per_cm3": 3.7e+20, "valence_top_at": "near k = (0.29, 0.29, 0)", "distance_to_the_next_valence_band_eV": 0.51}, "structure": {"origin_choice": 2, "cell": {"a": 4.093, "c": 7.585}, "sites": [["Th", "2c", 0.25, 0.25, 0.1514], ["N", "2a", 0.75, 0.25, 0], ["Br", "2c", 0.25, 0.25, 0.6334]], "relaxed_in": "r²SCAN+rVV10", "starting_structure": "a calculated one from the Materials Project"}, "ground_state": {"method": "r²SCAN+rVV10", "program": "dft", "energy_above_hull_meV_per_atom": 0, "magnetic_order": "none"}, "notes_on_the_results": {"notes": ["Holes, whose edge lies at a point near k = (0.29, 0.29, 0): 0.78 mₑ in the ab plane and 59 along c, with a harmonic mean of 1.17. Their density-of-states mass, with all bands and valleys, is 6.02 mₑ. At the edge's own wavevector, the next band lies 1.11 eV lower. Among the states within 0.1 eV of the edge, that vertical distance falls to about 0.51 eV.", "The remaining notes are on the crystal's structure and ground state.", "The crystal's strongest bonds, judged by their lengths, formed layers before its relaxation, and now form a three-dimensional network."]}, "run_times": {"this_property": ["r²SCAN+rVV10 single point with band energies, 2 runs (6 atoms, 64 k-points): 6 s (bands at 1 k-point) and 8 s (bands at 50 k-points) on 4 vCPUs (AMD EPYC).", "r²SCAN+rVV10 single point with band energies, 4 runs (6 atoms, 64 k-points): from 5 s to 9 s (both of those: bands at 320 k-points) on 16 vCPUs (AMD EPYC), summing to 27 s.", "BoltzTraP2, band interpolation and Boltzmann transport (6 atoms, 3 bands, 518 irreducible k-points): 5 s on 4 vCPUs (AMD EPYC).", "Together these used 8.5 vCPU-minutes."]}}